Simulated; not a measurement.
{"formula": "BaSi(PO4)2", "space_group": "C2/m", "property": "spin–orbit splittings at the band edges", "method": {"name": "r²SCAN with spin–orbit coupling", "program": "dft", "known_error": "In our tests on 11 semiconductors with no atom heavier than tellurium, r²SCAN's split-off energies were typically 5% under the measured ones (in Carrier and Wei, arXiv:cond-mat/0403409), while its gaps are usually too narrow, and its spin splittings have had only one test against measurement (Sakano et al., arXiv:1205.3005)."}, "notes": ["The bands, and so the gap, were made self-consistent with spin–orbit coupling, with no atom moved.", "The crystal has an inversion, which with time reversal keeps every level twofold, so no band's spins are split.", "Coordinates of k are in the reciprocal axes of the conventional cell.", "The remaining notes are on the crystal's structure and ground state.", "The gap in r²SCAN is typically 20 to 30% too narrow, by our tests."], "structure": {"cell": {"a": 7.902, "b": 4.974, "c": 7.659, "beta": 94.73}, "sites": [["Ba", "2a", 0, 0, 0], ["Si", "2c", 0, 0, 0.5], ["P", "4i", 0.3658, 0, 0.6909], ["O", "4i", 0.2171, 0, 0.5524], ["O", "4i", 0.3203, 0, 0.8793], ["O", "8j", 0.0233, 0.2478, 0.3348]], "relaxed_in": "r²SCAN", "starting_structure": "a calculated one from the Open Quantum Materials Database"}, "values": {"r²SCAN_gap_without_the_coupling_eV": 6.22, "r²SCAN_gap_with_the_coupling_eV": 6.22, "valence_top_at": "zone-boundary point k = (0, 0, 0.5)", "conduction_bottom_at": "Γ", "valence_spin_splitting_meV": 0, "valence_spin_splitting_coefficient_α_eV_Å": 0, "conduction_spin_splitting_meV": 0, "conduction_spin_splitting_coefficient_α_eV_Å": 0}, "ground_state": {"method": "r²SCAN", "program": "dft", "energy_above_hull_meV_per_atom": 0, "magnetic_order": "none"}, "notes_on_the_results": {"notes": ["Without the coupling, neither edge is a threefold level that lies clear of the other bands, so no split-off energy is given."]}, "run_times": {"this_property": ["r²SCAN+SOC single point with band energies (12 atoms, 64 k-points, with a search for the band edges): 2.5 min on 16 vCPUs (Intel Xeon)."]}}